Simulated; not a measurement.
{"formula": "Na2SnF6", "space_group": "P4_2/mnm", "property": "spin–orbit splittings at the band edges", "method": {"name": "r²SCAN with spin–orbit coupling", "program": "dft", "known_error": "In our tests on 11 semiconductors with no atom heavier than tellurium, r²SCAN's split-off energies were typically 5% under the measured ones (in Carrier and Wei, arXiv:cond-mat/0403409), while its gaps are usually too narrow, and its spin splittings have had only one test against measurement (Sakano et al., arXiv:1205.3005)."}, "notes": ["The bands, and so the gap, were made self-consistent with spin–orbit coupling, with no atom moved.", "The crystal has an inversion, which with time reversal keeps every level twofold, so no band's spins are split.", "The remaining notes are on the crystal's structure and ground state.", "The gap of a halide in r²SCAN is typically 25 to 35% too narrow, by our tests."], "values": {"r²SCAN_gap_without_the_coupling_eV": 6.2, "r²SCAN_gap_with_the_coupling_eV": 6.21, "valence_top_at": "Γ", "conduction_bottom_at": "Γ", "valence_spin_splitting_meV": 0, "valence_spin_splitting_coefficient_α_eV_Å": 0, "conduction_spin_splitting_meV": 0, "conduction_spin_splitting_coefficient_α_eV_Å": 0}, "structure": {"cell": {"a": 5.043, "c": 10.069}, "sites": [["Na", "4e", 0, 0, 0.3363], ["Sn", "2a", 0, 0, 0], ["F", "4f", 0.2772, 0.2772, 0], ["F", "8j", 0.3135, 0.3135, 0.3549]], "relaxed_in": "r²SCAN", "starting_structure": "a calculated one from the Materials Project"}, "ground_state": {"method": "r²SCAN", "program": "dft", "energy_above_hull_meV_per_atom": 0, "magnetic_order": "none"}, "notes_on_the_results": {"notes": ["Without the coupling, neither edge is a threefold level that lies clear of the other bands, so no split-off energy is given."]}, "run_times": {"this_property": ["r²SCAN+SOC single point with band energies (18 atoms, 75 k-points, with a search for the band edges over many further k-points): 7 s on 16 vCPUs (AMD EPYC)."]}}